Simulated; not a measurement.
{"formula": "As2Se3", "space_group": "Pnma", "property": "point defect", "of": {"defect": "Al on As's site", "site": ["As", "4c", 0.3696, 0.25, 0.9599]}, "method": {"name": "HSE06 supercell at one k-point, with the atoms held where r²SCAN+rVV10 left them after a search in PBEsol, and corrected for its size", "program": "VASP 6.6.1, with our DFT code for the band gap and the permittivities, and pydefect 0.10.1 for the correction", "known_error": "This sort of defect wasn't checked systematically, but donors' levels deeper than 0.1 eV were 0.3 eV from measured ones on average, and anion vacancies' 0.5 eV."}, "notes": ["Only the nearest neighbours are listed, so longer bonds may be left out."], "caution": "Some of these results are doubtful; see the notes after them.", "values": {"host_band_gap_eV": 1.28, "stable_charges": null, "transition_levels": [{"charges": "0/-2", "above_valence_band_eV": null, "below_conduction_band_eV": null}]}, "structure": {"cell": {"a": 11.735, "b": 3.711, "c": 11.447}, "sites": [["As", "4c", 0.0521, 0.25, 0.1738], ["As", "4c", 0.3696, 0.25, 0.9599], ["Se", "4c", 0.0564, 0.25, 0.6239], ["Se", "4c", 0.2081, 0.25, 0.313], ["Se", "4c", 0.3675, 0.25, 0.5557]], "relaxed_in": "r²SCAN+rVV10", "starting_structure": "a calculated one from the Open Quantum Materials Database"}, "ground_state": {"method": "r²SCAN+rVV10", "program": "our DFT code", "energy_above_hull_meV_per_atom": 34, "magnetic_order": "none"}, "notes_on_the_results": {"notes": ["The perfect crystal gains by a distortion that a defect or a carrier set off in another calculation, so it is probably unstable at 0 K, and these numbers are for the undistorted form.", "Charges from 0 to −2 were calculated, in a supercell of 60 atoms whose images lie 11.1 Å apart. There, at one mean-value k-point, away from Γ, VASP relaxed eight defect structures with PBEsol, and then, with r²SCAN+rVV10, the best at each charge that the defect held. A relaxation stops, often at its first step in the second functional, once it is predicted to gain under 4 meV more in the first or 8 meV in the second, and that gain is counted. One that runs out of steps may have up to 50 meV left. The size correction (after Kumagai and Oba) uses a static permittivity of 10 to over 200 by axis. Of two sites it is on the one that is lowest at a charge of −2, by 0.34 eV in PBEsol. Its other charges were started only there, and on another site its levels may differ.", "VASP then ran HSE06 on two of the defect's structures and on the perfect cell, with the atoms held. Those are the states that were stable in r²SCAN or might become so, and the hybrid hasn't tested any other charge. The valence-band top is the perfect cell's highest level, moved by r²SCAN's step from its k-point to the true top, and the gap of 1.3 eV is HSE06's by our DFT code.", "As the Fermi level rises through the gap, the defect's charge seems to go from 0 to −2. (0/−2) isn't settled: at a charge of −1, not every starting structure settled in the search for a distortion that traps its hole. Whatever that state's energy, the charges 0 and −2 cross 1.25 eV above the valence-band top and 0.03 eV below the conduction-band bottom. The charge of 0 may not be stable at all, since the state at a charge of −1 may lie lower. No positive state was found to be stable in the gap.", "Counting from the valence-band top, the study from r²SCAN+rVV10's energies, in the same gap, has (0/−2) unsettled at 1.14 eV.", "At a charge of −2, it has 5 Se at 2.38 to 2.57 Å, where As had 5 Se at 2.39 to 2.78 Å, and lies 0.4 Å off the site. At a charge of 0, it has 5 Se at 2.37 to 2.57 Å, where As had 5 Se at 2.39 to 2.78 Å, and lies 0.4 Å off the site.", "No run was made at a positive charge, since the search stops where PBEsol shows no level of the defect's own for more holes, so such a state isn't ruled out. Not every starting structure settled in the search for a distortion that traps a hole at a charge of −2, so a lower state at a charge of −1 may have been missed.", "The remaining notes are on the crystal's structure and ground state.", "The crystal lies 34 meV per atom above another structure of this formula, a measured one (COD 9011471) in space group P2_1/c, whose strongest bonds, judged by their lengths, form layers.", "At its size, the gap in r²SCAN+rVV10 is typically 20 to 40% too narrow, by our tests, and can be under half the real one."]}, "run_times": {"this_property": ["Our DFT code, r²SCAN single point, 2 runs (20 atoms): 15 s (16 k-points) and 38 s (90 k-points) on 4 vCPUs (AMD EPYC).", "Our DFT code, r²SCAN single point with band energies, 3 runs (20 atoms, 48 k-points): from 15 s (bands at 15 k-points) to 61 s (bands at 89 k-points) on 16 vCPUs, summing to 93 s.", "Our DFT code, r²SCAN single point with band energies (20 atoms, 48 k-points, bands at 4 k-points): 29 s on 4 vCPUs (AMD EPYC).", "Our DFT code, HSE06 single point with band energies (20 atoms, 32 k-points, bands at 4 k-points): 4.0 min on 32 vCPUs (AMD EPYC).", "Our DFT code, r²SCAN DFPT Γ-point phonons, permittivity and Born charges with their ground state (20 atoms, 48 k-points, 400-point k-mesh for the field's response in a reduced basis): 48 min on 16 vCPUs (AMD EPYC).", "Our DFT code, r²SCAN DFPT permittivity and Born charges with their ground state (20 atoms, 180 k-points, further k-points of its own for the field's response): 6.8 min on 16 vCPUs (AMD EPYC).", "Our DFT code, r²SCAN DFPT Γ-point phonons with their ground state (20 atoms, 180 k-points): 4.2 min on 16 vCPUs (AMD EPYC).", "pydefect, finite-size charge corrections, 7 runs: 2 to 3 s each on 4 vCPUs (Intel Xeon), summing to 16 s.", "Its runs, timed or not, include those on the perfect crystal, and the semilocal search for the defect's structures."]}}